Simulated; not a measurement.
{"formula": "La3MgPd8", "space_group": "R3m", "property": "electric field gradients and quadrupole couplings", "method": {"name": "r²SCAN", "program": "our DFT code", "known_error": "In our tests on 74 crystals, 83 quadrupole couplings of various elements lay typically 10% from the measured ones, and within 25% four times in five, though small ones can be far off."}, "notes": ["The gradients are for atoms at rest. Vzz is the tensor's principal value of largest size. A coupling is the size of eQVzz/h, for the isotope's tabulated quadrupole moment Q (Stone, IAEA, INDC(NDS)-0833, 2021). A site's number counts its element's sites in the structure's order."], "caution": "Some of these results are doubtful; see the notes after them.", "structure": {"cell": {"a": 5.47, "c": 26.887}, "sites": [["Mg", "3a", 0, 0, 0], ["La", "3a", 0, 0, 0.1238], ["La", "3a", 0, 0, 0.5098], ["La", "3a", 0, 0, 0.6383], ["Pd", "3a", 0, 0, 0.3207], ["Pd", "3a", 0, 0, 0.8202], ["Pd", "9b", 0.1659, 0.8341, 0.4028], ["Pd", "9b", 0.1661, 0.8339, 0.9044]], "relaxed_in": "r²SCAN", "starting_structure": "a guess, made by putting other elements into a known structure and scaling its cell"}, "values": {"sites": {"Mg": {"Vzz_1e21_V_per_m2": -0.46, "asymmetry": 0.0, "isotope": "25Mg", "quadrupole_coupling_size_MHz": 2.2, "highest_NQR_line_MHz": 0.659}, "La1": {"Vzz_1e21_V_per_m2": -2.72, "asymmetry": 0.0, "Vzz_axis": "along c (towards a neighbouring Mg)", "isotope": "139La", "quadrupole_coupling_size_MHz": 13.6, "highest_NQR_line_MHz": 2.91}, "La2": {"Vzz_1e21_V_per_m2": 1.51, "asymmetry": 0.0, "Vzz_axis": "along c (towards a neighbouring La)", "isotope": "139La", "quadrupole_coupling_size_MHz": 7.5, "highest_NQR_line_MHz": 1.61}, "La3": {"Vzz_1e21_V_per_m2": 6.29, "asymmetry": 0.0, "Vzz_axis": "along c", "isotope": "139La", "quadrupole_coupling_size_MHz": 31.3, "highest_NQR_line_MHz": 6.71}, "Pd1": {"Vzz_1e21_V_per_m2": -9.59, "asymmetry": 0.0, "isotope": "105Pd", "quadrupole_coupling_size_MHz": 153, "highest_NQR_line_MHz": 45.9}, "Pd2": {"Vzz_1e21_V_per_m2": -14.7, "asymmetry": 0.0, "isotope": "105Pd", "quadrupole_coupling_size_MHz": 235, "highest_NQR_line_MHz": 70.5}, "Pd3": {"Vzz_1e21_V_per_m2": -12.6, "asymmetry": 0.27, "isotope": "105Pd", "quadrupole_coupling_size_MHz": 201, "highest_NQR_line_MHz": 59.3}, "Pd4": {"Vzz_1e21_V_per_m2": -12.6, "asymmetry": 0.54, "isotope": "105Pd", "quadrupole_coupling_size_MHz": 202, "highest_NQR_line_MHz": 57.5}}}, "ground_state": {"method": "r²SCAN", "program": "our DFT code", "energy_above_hull_meV_per_atom": 53, "magnetic_order": "none"}, "notes_on_the_results": {"notes": ["The gradient at Pd1, Pd2, Pd3 and Pd4 is what is left of large parts that cancel. In our repeats of gradients over 0.3 × 10²¹ V/m² that passed our other checks, our DFT code's and VASP's sizes differed by over a quarter at 3 of 36 sites of Pd and 12 of 55 of Pt.", "At Mg, Pd1, Pd2, Pd3 and Pd4, a coarser mesh of k-points may change the gradient by up to a quarter, or by 0.04 × 10²¹ V/m² where it is small."]}, "run_times": {"this_property": ["Our DFT code, r²SCAN single point with electric field gradients (12 atoms, 864 k-points): 32 s on 16 vCPUs (Intel Xeon).", "Our DFT code, r²SCAN single point with electric field gradients (12 atoms, 500 k-points): 89 s on 4 vCPUs (Intel Xeon).", "Together these used 14 vCPU-minutes."]}}